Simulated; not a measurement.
{"formula": "Ag3Au2Br8", "space_group": "P-1", "property": "Bader charges", "method": {"name": "r²SCAN+rVV10, with Bader's analysis of the density", "program": "our DFT code", "known_error": "In our tests on over 100 crystals, our DFT code's and VASP's mean charges of an element differed by 0.01 e in the median, and by about 0.3 e at most, in perchlorates, where our DFT code's match a calculation with all the electrons."}, "notes": ["A Bader charge is not an oxidation state: in a salt it's usually smaller, and in an alloy it also counts how the atoms share the space.", "Our own script averages the atoms' charges, and gives any maximum of the density on a bond between two like atoms of a non-metal or metalloid to those atoms.", "Electrons between the atoms, as in an electride, count as an atom's unless the density has a maximum there.", "The values leave out spin–orbit coupling."], "caution": "The crystal's structure or ground state is in some doubt; see the notes after the results.", "values": {"mean_charges_e": {"Ag": 0.53, "Au": 0.47, "Br": -0.32}, "mean_basin_volumes_Å3": {"Ag": 20.5, "Au": 22.7, "Br": 30.0}}, "structure": {"cell": {"a": 7.185, "b": 7.367, "c": 9.384, "alpha": 106.48, "beta": 117.09, "gamma": 111.21}, "sites": [["Ag", "1a", 0, 0, 0], ["Ag", "2i", -0.1729, 0.6749, 0.5271], ["Au", "2i", 0.0868, 0.6892, 0.2493], ["Br", "2i", 0.1537, 0.1319, 0.774], ["Br", "2i", 0.3129, 0.4949, 0.266], ["Br", "2i", 0.3921, 0.9917, 0.245], ["Br", "2i", 0.2299, 0.6263, 0.7621]], "relaxed_in": "r²SCAN+rVV10", "starting_structure": "a calculated one from the Alexandria database"}, "ground_state": {"method": "r²SCAN+rVV10", "program": "our DFT code", "energy_above_hull_meV_per_atom": 37, "magnetic_order": "none"}, "notes_on_the_results": {"notes": ["The remaining notes are on the crystal's structure and ground state.", "The crystal's relaxation moved far from the starting structure.", "The crystal's strongest bonds, judged by their lengths, formed layers before its relaxation, and now form a three-dimensional network.", "In our runs, under 1% of the halogen-rich crystals that began from a measured structure were metals without moments. So the real crystal may distort, split its valences or take moments, and have a gap, though HSE06 seldom opened one in such a metal's own structure."]}, "run_times": {"this_property": ["Our DFT code, r²SCAN+rVV10 single point with Bader charges (13 atoms, 288 k-points): 41 s on 16 vCPUs (Intel Xeon)."]}}